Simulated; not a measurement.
{"fragment": "(CH3)3CNH2", "formula": "C4H11N", "covered_by": "CO*, 8 in the cell, or 7.9 a nm²", "face": "Rh(111)", "about": "Part of a network of reactions for the thermal atomic layer deposition of Rh on itself. The slab was cut from the crystal at rev-vdW-DF2's lattice (a = 3.811 Å), and is 6.6 Å thick, with its lowest 50% of atoms held. In rev-vdW-DF2's tests of this slab with Cl, CO and an adatom, a finer k-mesh than the energies' moved an energy of adsorption by up to 0.01 eV (0.6%), a wider cell (where the site was the same) by 0.04 eV (2.1%), and more held layers by 0.06 eV (3.0%), where the percentages are of those energies' mean size. The clean slab has no moment in rev-vdW-DF2, but r²SCAN+rVV10 has a magnetic state that is 3 meV an atom lower, which isn't used.", "method": "Plane-wave PAW DFT in our DFT code. rev-vdW-DF2 made the structures and vibrations, from starts that learned potentials proposed, and r²SCAN+rVV10, optB88-vdW and RPBE are single points on those structures. optB88-vdW is close kin to rev-vdW-DF2, so their agreement shows little. RPBE has no dispersion, so it binds large fragments too weakly, to the slab and to each other. A star marks what is adsorbed. Energies are electronic, with no zero-point energy unless they say so. PET-MAD ran with D3 dispersion. The slab is Rh64, with its lowest 32 atoms held, in a cell of 1.01 nm² by 25 Å, with a dipole correction. Its k-mesh is 2×2 shifted for structures and 3×3 shifted for energies, which are extrapolated from a Gaussian smearing of 0.2 eV. Each energy had a search for lower electronic states. rev-vdW-DF2's also tested for a magnet, and the other methods have spin only where it found one. In a bond or a structure the slab's atoms are marked (s) and the layer's (l), and z is from the slab's highest atom under the layer alone. Atoms count as bonded within 1.22 times the sum of their covalent radii plus 0.1 Å, and hollows of different stacking aren't told apart. Wavenumbers are with the slab held still, so by the reduced mass the stretch of a bond to one of its atoms is too low, by up to about half where that atom is much the lighter. The layer is held still too, so the stretch of a heavy atom's bond to one of its light atoms can be several times too low. The layer's copies are spectators, and whatever the equation names is added to them. Every structure has that same count, which stay whole on the slab but are arranged anew, and its energy is taken against the layer alone, as its own search arranged it, which needn't be the lowest way. What is added can squeeze the spectators into the rest of a small cell, which can cost more than on a wide face at this coverage. Only a metal atom that is added, bare or in a complex, may bond to spectators, and not if one of its ligands is their like. Any other bond to one counts as another species, and so as another step. Whether such a layer would form, or last at a process's temperature, isn't tested here.", "the_layer_alone_in_rev-vdW-DF2": {"copies_by_their_bonds": {"C to 3 Rh": 8}}, "known_errors": ["Against 9 binding energies of H, O and small molecules on Ru, Rh and Ir, derived from measurements, the mean absolute error was 0.33 eV (29% of the mean size) in rev-vdW-DF2, 0.49 (43%) in r²SCAN+rVV10, 0.33 (29%) in optB88-vdW and 0.29 (25%) in RPBE. In rev-vdW-DF2, all of them were too strong. RPBE's error is mostly that of NH₃ and two alkanes, which it binds too weakly or not at all. In rev-vdW-DF2, 7 differences between them of over 0.2 eV (0.61 on average) were 25% off, and 100% had the right sign. So rev-vdW-DF2 missed our pass mark (0.2 eV and 25%, with differences under 50% off and 85% right in sign). Trends between faces are barely tested. No measured case had a halogen, a precursor or a large ligand, or was on Mo or a compound.", "That check is of clean faces. Among spectators only two values were checked, water's binding among O on Ru and CO's barrier to burning among O on Rh (with 0.44 of a layer, against the measured 0.5), and the mean absolute error was 0.18 eV (20% of the mean size) in rev-vdW-DF2, 0.33 (37%) in r²SCAN+rVV10, 0.18 (21%) in optB88-vdW and 0.27 (30%) in RPBE. These are too few for a pass.", "A lower arrangement may exist. A fragment that is no step's reactant has seldom had such a start.", "Of 161 random states and tops on covered faces, a search twice as long from another seed found one lower by over 0.1 eV for 29 (18%), by 1.12 eV at most, and only a higher one for 25. It found one for 1 of the 2 that had none.", "In 14 random cases with no spin in the narrower cells, VASP's r²SCAN+rVV10 gave the saddles' heights over their two ends within 0.008 eV of this program's on average (1.0% of their mean size), and 0.04 eV at worst."], "search": "The learned potential PET-MAD relaxed 72 starts, and then 32 changes to the lowest. Another learned potential relaxed the lowest again. DFT relaxed 4 of the proposed structures.", "reaction": "(CH3)3CNH2(g) → (CH3)3CNH2*", "its_energy_eV": {"covered": {"rev-vdW-DF2": -1.74, "r²SCAN+rVV10": -2.17, "optB88-vdW": -1.86, "RPBE": 0.26, "range": "2.43 eV, 161% of their mean size (0.43 eV without RPBE)", "signs": "differ, but only by RPBE's"}, "clean": {"rev-vdW-DF2": -1.44, "r²SCAN+rVV10": -1.67, "optB88-vdW": -1.51, "RPBE": -0.32}}, "rise_from_the_clean_face_eV": {"rev-vdW-DF2": -0.3, "r²SCAN+rVV10": -0.5, "optB88-vdW": -0.35, "RPBE": 0.57, "range": "1.07 eV, 249% of their mean size (0.20 eV without RPBE)", "signs": "differ, but only by RPBE's"}, "in_rev-vdW-DF2": {"bonded": "N to 1 Rh", "bonded_on_the_clean_face": "N to 1 Rh", "bonds_to_the_slab_Å": {"N14–Rh(s)": [2.16]}, "own_bonds_Å": {"C1–C5": 1.52, "C5–C6": 1.54, "C5–C10": 1.52, "C5–N14": 1.51}, "bader_charge_e": 0.38, "bader_charges_e": {"C1": 0.01, "C5": 0.3, "C6": 0.01, "C10": 0.01, "N14": -0.93}, "work_function_eV": {"the_layer_alone": 7.17, "with_it": 5.89}, "wavenumbers_cm-1": "75 89 99 142 156 210 242 292 299 345 370 410 445 537 648 739 845 907 918 919 983 1007 1127 1140 1157 1252 1311 1334 1340 1371 1372 1382 1408 1429 1443 1453 1552 2713 2743 2942 2991 2993 3015 3025 3044 3048 3291 3347", "to_the_nearest_spectators_Å": ["H16–O(l) 2.10", "H16–O(l) 2.40", "H4–O(l) 2.48"], "structure_Å": "C1 0.00 0.00 3.00; H2 0.00 -0.49 1.99; H3 0.04 -0.83 3.72; H4 0.91 0.60 3.10; C5 -1.26 0.83 3.19; C6 -1.26 1.48 4.58; H7 -1.26 0.70 5.35; H8 -2.16 2.11 4.72; H9 -0.37 2.11 4.72; C10 -2.51 -0.01 3.01; H11 -2.54 -0.85 3.72; H12 -2.52 -0.48 1.99; H13 -3.43 0.58 3.11; N14 -1.27 1.96 2.19; H15 -2.13 2.51 2.37; H16 -0.50 2.59 2.45; Rh(s) -1.16 1.88 0.03; O(l) 1.46 3.36 2.57; O(l) -1.26 4.86 2.54; O(l) 3.33 1.01 2.67"}, "run_times": ["a search for a fragment's layers with the learned potential PET-MAD (104 atoms): 1,546 s on 16 vCPUs (AMD EPYC).", "anneals by molecular dynamics, and relaxations with a learned potential, and not DFT (80 atoms): 103 s on one shared H100.", "relaxations with a learned potential, and not DFT, 2 runs (80 to 96 atoms): 1 to 2 s each on one shared H100.", "rev-vdW-DF2 relaxation of a slab in our DFT code, 8 runs (80 to 96 atoms): 43 to 367 s each on 16 vCPUs (AMD EPYC, Intel Xeon).", "rev-vdW-DF2 single point on a slab in our DFT code, with a search for lower electronic states, 3 runs (80 to 96 atoms): 28 to 665 s each on 16 vCPUs (AMD EPYC, Intel Xeon).", "a search for a fragment's poses with the learned potential PET-MAD (80 atoms): 501 s on 16 vCPUs (AMD EPYC).", "a search for a fragment's poses among spectators with the learned potential PET-MAD (96 atoms): 307 s on 16 vCPUs (AMD EPYC).", "r²SCAN+rVV10 single point on a slab in our DFT code, with a search for lower electronic states, 2 runs (80 to 96 atoms): 123 to 266 s each on 16 vCPUs (AMD EPYC, Intel Xeon).", "optB88-vdW single point on a slab in our DFT code, with a search for lower electronic states, 2 runs (80 to 96 atoms): 46 to 59 s each on 16 vCPUs (AMD EPYC).", "RPBE single point on a slab in our DFT code, with a search for lower electronic states, 2 runs (80 to 96 atoms): 36 to 50 s each on 16 vCPUs (AMD EPYC).", "rev-vdW-DF2 force constants of an adsorbate by finite differences in our DFT code, 3 runs (96 atoms): 567 to 748 s each on 16 vCPUs (AMD EPYC, Intel Xeon)."]}